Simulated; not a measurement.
{"formula": "Rh4Ir4Pt5", "space_group": "I4/m", "property": "Bader charges", "method": {"name": "r²SCAN, with Bader's analysis of the density", "program": "our DFT code", "known_error": "In our tests on over 100 crystals, our DFT code's and VASP's mean charges of an element differed by 0.01 e in the median, and by about 0.3 e at most, in perchlorates, where our DFT code's match a calculation with all the electrons."}, "notes": ["A Bader charge is not an oxidation state: in a salt it's usually smaller, and in an alloy it also counts how the atoms share the space.", "Our own script averages the atoms' charges, and gives any maximum of the density on a bond between two like atoms of a non-metal or metalloid to those atoms.", "Electrons between the atoms, as in an electride, count as an atom's unless the density has a maximum there.", "The values leave out spin–orbit coupling."], "structure": {"cell": {"a": 9.873, "c": 3.856}, "sites": [["Rh", "8h", 0.157, 0.2346, 0], ["Ir", "8h", 0.0741, 0.6138, 0], ["Pt", "2a", 0, 0, 0], ["Pt", "8h", 0.304, 0.4641, 0]], "relaxed_in": "r²SCAN", "starting_structure": "a calculated one from the Alexandria database"}, "values": {"mean_charges_e": {"Rh": 0.18, "Ir": 0.03, "Pt": -0.17}, "mean_basin_volumes_Å3": {"Rh": 13.2, "Ir": 14.6, "Pt": 15.3}}, "ground_state": {"method": "r²SCAN", "program": "our DFT code", "energy_above_hull_meV_per_atom": 20, "magnetic_order": "none"}, "run_times": {"this_property": ["Our DFT code, r²SCAN single point with Bader charges (13 atoms, 648 k-points): 13 s on 16 vCPUs (AMD EPYC)."]}}